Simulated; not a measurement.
{"material": "Pm-3m TmIn₃(100) on Fm-3m LaS(100)", "family": "joints between two conductors", "design": {"substrate": "LaS", "film": "TmIn3", "fit": 1}, "method": "One abrupt interface between two stoichiometric slabs in vacuum, at 0 K, with the film strained to the substrate. Indices are on the axes of each space group's standard setting. Each crystal was relaxed beforehand in r²SCAN+rVV10 in VASP. The learned potential PET-MAD ranked its faces and endings, and with D3 chose the arrangement, and but for magnetic metals and some other magnets set the film's thinning and inner displacements and each slab's far face, which DFT holds as they are. r²SCAN+rVV10 in our DFT code (PAW, 480 eV, dipole correction) relaxed up to 6 Å on each side of the interface, and the same atoms of each slab alone, for up to three pairs of endings. The values are those of the pair with the highest work of separation less the cost of its two cuts, which is the potential's less what the bare slabs gain in DFT.", "check_against_measurements": {"summary": "The works were compared with published values for 30 pairs. The 6 pairs of solid elements, whose values rest on estimated surface energies, were 0.27 J/m² off (root mean square), but the 24 of a metal on a carbide, nitride or boride, mostly measured as liquid drops and then raised by 28% (the median by which the solid metals' calculated surface energies exceed their liquids' measured surface tensions), were 1.3 J/m² too high on average, and their differences hardly beat predicting none (1.15 against 1.26 J/m²). The work functions of 41 faces, nearly all of elements, were 0.31 eV off, and 0.11 eV too low on average. Works between other compounds, and the distance, are unchecked. About a fifth of the library was added after this comparison: most of its magnets, ordered alloys and semimetals, every crystal of over 24 atoms, and those with Pr, Nd or a noble gas.", "properties": {"work of separation": {"bar": "missed, with an error in a change of 1.18 J/m², against a bar of 0.45 and 1.44 for predicting no change", "least_change_taken_as_resolved": "1.45 J/m²"}, "contact potential": {"bar": "missed, with an error in a change of 0.41 eV, against a bar of 0.30 and 0.82 for predicting no change", "least_change_taken_as_resolved": "0.45 eV"}}}, "warnings": ["The 4f electrons of Tm are held in the core, as for a trivalent atom, by pslibrary's PAW files with an added f projector that was set by agreement with VASP.", "Nothing tests how far the two crystals would react in time, or whether this interface could be grown. Other faces, endings or oxygen contents can give very different values."], "caution": "Some of these results are doubtful; see the notes after them.", "substrate": {"formula": "LaS", "space_group": "Fm-3m", "lattice_lengths_A": [5.866, 5.866, 5.866], "face": "(100)", "cells_in_the_ending": 1, "outer_planes_before_relaxing": "LaS, LaS at 2.9 Å", "on_the_relaxed_bare_face": "each element's outermost atom lies at a depth of 0.0 Å for S and 0.2 Å for La", "bare_work_function_eV": 2.02}, "film": {"formula": "TmIn3", "space_group": "Pm-3m", "lattice_lengths_A": [4.554, 4.554, 4.554], "face": "(100)", "cells_in_the_ending": 1, "outer_planes_before_relaxing": "In₂, TmIn at 2.3 Å", "on_the_relaxed_bare_face": "each element's outermost atom lies at a depth of 0.0 Å for In and 2.4 Å for Tm", "note": "The lattice lengths are the unstrained crystal's, and the bare levels the strained film's.", "bare_work_function_eV": 4.3}, "fit": "4 cells of TmIn₃(100) on 5 of LaS(100), with [001] along [01-3], in 86.0 Å² and 88 atoms; the film is strained by +1.8% and +1.8% in the plane and −1.6% along its normal", "values": {"work_of_separation_J_per_m2": 1.33, "shortest_distance_across_A": 3.3, "contact_potential_eV": 2.29}, "standard_errors": {}, "definitions": {"work_of_separation_J_per_m2": "The energy to part the interface into two relaxed slabs, with the film still strained.", "shortest_distance_across_A": "The shortest distance between an atom of the substrate and one of the film.", "contact_potential_eV": "The film's work function less the substrate's, on the bare faces that join."}, "search": ["the learned potential PET-MAD, with D3's dispersion, relaxed 32 placings of 2 pairs of endings, and has a work of separation of 1.19 J/m² for this one", "LaS ends, before relaxing and in one cell of its face, in LaS, LaS at 2.9 Å", "TmIn₃ ends, before relaxing and in one cell of its face, in In₂, TmIn at 2.3 Å", "the potential has no spin, and was given Y in place of Tm"], "other_endings": ["in the same DFT with TmIn₃ ending in TmIn, In₂ at 2.3 Å, which ranks 0.19 J/m² behind: contact potential +1.63 eV and work of separation 1.13 J/m², with a bare work function of 3.65 eV for TmIn₃ and In–S nearest across (its joined cell's furthest atom, of In, moved 0.49 Å)"], "bonding": "shortest distance across 3.30 Å (In–La, the film's atom first); contacts within 1.17 times their covalent radii and 0.7 Å of both atoms' shortest: In–La 18.6 per nm² at 3.30–3.90 Å", "structure": {"cell_A": [[4.148, 8.295, 0.0], [-8.295, 4.148, 0.0], [0.0, 0.0, 38.4]], "symbols": "La S La S La S La S La S La S La S La S La S La S La S La S La S La S La S La S La S La S La S La S Tm In In In Tm In In In Tm In In In Tm In In In Tm In In In Tm In In In Tm In In In Tm In In In Tm In In In Tm In In In Tm In In In Tm In In In", "substrate_atoms": 40, "positions_from_the_learned_potential_A": [[-2.08, 6.23, 7.61], [-4.15, 4.15, 7.36], [-4.15, 4.15, 10.4], [-2.08, 6.23, 10.41], [-2.08, 6.22, 13.3], [-4.15, 4.15, 13.44], [-4.15, 4.14, 16.9], [-2.07, 6.23, 16.16], [-2.08, 10.38, 7.61], [-4.15, 8.3, 7.36], [-4.15, 8.3, 10.4], [-2.08, 10.37, 10.41], [-2.06, 10.37, 13.3], [-4.15, 8.3, 13.43], [-4.18, 8.25, 16.51], [-2.07, 10.35, 16.16], [-6.22, 6.23, 7.61], [-0.0, 0.01, 7.36], [-0.0, 0.0, 10.4], [-6.22, 6.23, 10.41], [-6.22, 6.21, 13.31], [-8.29, 4.15, 13.43], [-4.11, 12.4, 16.51], [-6.23, 6.22, 16.16], [2.07, 6.23, 7.61], [-0.0, 4.15, 7.36], [-0.0, 4.15, 10.4], [2.07, 6.23, 10.41], [2.08, 6.22, 13.29], [0.0, 4.15, 13.43], [-0.04, 4.19, 16.52], [2.08, 6.22, 16.15], [-2.08, 2.08, 7.61], [-0.0, 8.3, 7.36], [-0.0, 8.3, 10.4], [-2.08, 2.08, 10.41], [-2.07, 2.08, 13.3], [0.0, 8.3, 13.43], [0.05, 8.33, 16.52], [-2.06, 2.07, 16.16], [2.07, 6.22, 30.87], [-3.11, 11.41, 31.04], [3.11, 8.3, 28.69], [-4.15, 9.33, 28.69], [2.07, 6.22, 26.39], [-3.11, 11.4, 26.39], [3.18, 8.28, 24.13], [-4.16, 9.26, 24.14], [2.07, 6.22, 22.0], [-3.11, 11.4, 21.8], [2.8, 8.34, 19.51], [-4.1, 9.64, 19.51], [-0.0, 2.08, 30.87], [-5.19, 7.26, 31.04], [1.03, 4.15, 28.69], [-6.22, 5.18, 28.69], [0.0, 2.07, 26.39], [-5.18, 7.26, 26.39], [0.96, 4.16, 24.13], [-6.18, 5.25, 24.11], [0.0, 2.07, 21.86], [-5.19, 7.26, 21.8], [1.34, 4.09, 19.52], [-6.42, 4.89, 19.42], [-2.08, 8.3, 30.87], [1.03, 9.33, 31.04], [-1.04, 10.37, 28.69], [-0.0, 7.26, 28.69], [-2.07, 8.29, 26.39], [1.04, 9.33, 26.39], [-1.11, 10.41, 24.1], [0.01, 7.33, 24.14], [-2.07, 8.29, 21.86], [1.04, 9.33, 21.78], [-0.76, 10.17, 19.43], [-0.06, 6.94, 19.51], [-4.15, 4.15, 30.87], [-1.04, 5.18, 31.04], [-3.11, 6.22, 28.69], [-2.08, 3.11, 28.69], [-4.15, 4.15, 26.39], [-1.04, 5.18, 26.39], [-3.04, 6.18, 24.11], [-2.12, 3.04, 24.1], [-4.15, 4.15, 21.81], [-1.03, 5.19, 21.8], [-3.41, 6.42, 19.43], [-1.88, 3.4, 19.43]], "relaxed_positions_A": [[-2.08, 6.23, 7.61], [-4.15, 4.15, 7.36], [-4.15, 4.15, 10.4], [-2.08, 6.23, 10.41], [-2.08, 6.22, 13.32], [-4.15, 4.15, 13.46], [-4.15, 4.15, 16.79], [-2.07, 6.25, 16.14], [-2.08, 10.38, 7.61], [-4.15, 8.3, 7.36], [-4.15, 8.3, 10.4], [-2.08, 10.37, 10.41], [-2.07, 10.37, 13.32], [-4.15, 8.3, 13.44], [-4.2, 8.25, 16.57], [-2.07, 10.34, 16.14], [-6.22, 6.23, 7.61], [-0.0, 0.01, 7.36], [0.0, 0.0, 10.4], [-6.22, 6.23, 10.41], [-6.22, 6.22, 13.32], [-8.29, 4.15, 13.44], [-4.11, 12.39, 16.57], [-6.25, 6.22, 16.14], [2.07, 6.23, 7.61], [-0.0, 4.15, 7.36], [0.0, 4.15, 10.4], [2.07, 6.23, 10.41], [2.07, 6.22, 13.33], [0.0, 4.15, 13.44], [-0.04, 4.2, 16.57], [2.07, 6.22, 16.17], [-2.08, 2.08, 7.61], [-0.0, 8.3, 7.36], [0.0, 8.3, 10.4], [-2.08, 2.08, 10.41], [-2.07, 2.08, 13.32], [0.0, 8.3, 13.44], [0.06, 8.34, 16.57], [-2.05, 2.07, 16.14], [2.07, 6.22, 30.78], [-3.12, 11.41, 30.95], [3.11, 8.3, 28.6], [-4.15, 9.33, 28.6], [2.07, 6.22, 26.3], [-3.11, 11.4, 26.3], [3.19, 8.27, 24.09], [-4.17, 9.25, 24.09], [2.07, 6.22, 21.96], [-3.11, 11.42, 21.82], [2.64, 8.37, 19.48], [-4.08, 9.8, 19.48], [-0.01, 2.08, 30.78], [-5.19, 7.26, 30.95], [1.03, 4.15, 28.6], [-6.23, 5.18, 28.6], [-0.0, 2.07, 26.3], [-5.19, 7.26, 26.3], [0.95, 4.16, 24.09], [-6.19, 5.27, 24.07], [-0.0, 2.07, 21.78], [-5.17, 7.26, 21.82], [1.5, 4.07, 19.48], [-6.37, 4.85, 19.42], [-2.08, 8.3, 30.78], [1.03, 9.33, 30.95], [-1.04, 10.37, 28.6], [-0.01, 7.26, 28.6], [-2.08, 8.29, 26.3], [1.04, 9.33, 26.3], [-1.12, 10.4, 24.07], [0.02, 7.34, 24.09], [-2.08, 8.29, 21.78], [1.02, 9.33, 21.82], [-0.7, 10.22, 19.42], [-0.08, 6.79, 19.48], [-4.15, 4.15, 30.78], [-1.04, 5.19, 30.95], [-3.12, 6.22, 28.6], [-2.08, 3.11, 28.6], [-4.15, 4.15, 26.3], [-1.04, 5.18, 26.3], [-3.03, 6.19, 24.07], [-2.11, 3.02, 24.07], [-4.15, 4.15, 21.87], [-1.04, 5.17, 21.82], [-3.45, 6.37, 19.42], [-1.93, 3.45, 19.42]], "largest_force_eV_per_A": 0.018}, "notes_on_the_results": {"known_limit": "Where our DFT code holds a lanthanide's 4f shell in the core, it uses pslibrary's PAW files with an added f projector. That projector was set by agreement with VASP, so a repeat in VASP isn't wholly independent. "}, "run_times": ["structure search with the learned potential PET-MAD and D3 (88 atoms): 104 s on 16 vCPUs (AMD EPYC).", "r²SCAN+rVV10 relaxation of a slab in our DFT code, 5 runs (40 to 88 atoms): 35 to 311 s each on 16 vCPUs (AMD EPYC, Intel Xeon).", "r²SCAN+rVV10 single point of a slab in our DFT code, 5 runs (40 to 88 atoms): 46 to 358 s each on 16 vCPUs (Intel Xeon)."]}